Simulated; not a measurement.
{"formula": "Nb3Al2C", "space_group": "P4_132", "property": "core-level shift in X-ray photoemission", "of": {"line": "Al 2p", "reference": "aluminium, in space group 225"}, "method": {"name": "r²SCAN without spin–orbit coupling, with a core electron lifted to the Fermi level on one atom in a supercell of 48 atoms, and the valence electrons relaxed (ΔSCF). Our own script subtracts the reference crystal's result", "program": "VASP 6.6.1", "known_error": "In our tests on 43 lines of metals it missed the measured shifts by 0.3 eV on average, and Pd's and Pt's in intermetallics were about 0.6 too high."}, "notes": ["A positive shift is a higher binding energy than the reference's. The initial-state part is from the level's depth in the ground state, and the screening part is positive where the hole is screened less well than in the reference. Satellites, vibrations and surfaces are left out.", "The level's depth is from the crystal's own cell, and the screening part from two runs of the supercell with the same settings, with the hole and without. There the hole's atom is a species of its own, and the others may have softer PAW files.", "The reference was calculated at its measured structure."], "values": {"binding_energy_from_the_fermi_level_eV": 72.15, "binding_energy_shift_eV": -0.55, "initial_state_part_eV": -0.88, "screening_part_eV": 0.33, "counted_from": "the Fermi level", "reference_counted_from": "the Fermi level"}, "structure": {"cell": {"a": 7.095}, "sites": [["Nb", "12d", 0.125, 0.2056, 0.4556], ["Al", "8c", 0.0708, 0.0708, 0.0708], ["C", "4a", 0.375, 0.375, 0.375]], "relaxed_in": "r²SCAN", "starting_structure": "a calculated one from the Materials Project"}, "ground_state": {"method": "r²SCAN", "program": "our DFT code", "energy_above_hull_meV_per_atom": 0, "magnetic_order": "none"}, "run_times": {"this_property": ["VASP, r²SCAN ground state with its core levels, 2 runs: 12 s (1 atom, 23×23×23 k-mesh) and 3.4 min (24 atoms, 256 k-points) on 16 vCPUs (AMD EPYC).", "VASP, r²SCAN ΔSCF core-level binding energy from a ground state and a core-hole run, 2 runs: 77 s (27 atoms, 4×4×4 k-mesh) and 4.2 min (48 atoms, 3×3×3 k-mesh) on 16 vCPUs (AMD EPYC).", "Together these used 2.4 vCPU-hours.", "Its runs, timed or not, include those on its reference."]}}